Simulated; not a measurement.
{"formula": "Na2MnSc2S6", "space_group": "C2/m", "property": "magnetic ground state among collinear orders", "method": {"name": "r²SCAN", "program": "dft", "known_error": "On insulators without a U in our tests, it told rightly whether a magnet has a net moment or is an antiferromagnet in 124 of 135, missed measured ordered moments by 0.4 μB on average, and gave an order to 9 of 22 that really have none. Its competing phases and elements may have used any of our builds. Put on one zero, their energies agreed within 0.13 meV per atom in nine of ten, but about one magnetic run in fifty ended in another state."}, "notes": ["The moments are spins alone, and a site's is that within a sphere whose radius is about 0.4 of its atom's shortest bond.", "A label such as S1 counts that element's sites, in the structure's order."], "caution": "Some of these results are doubtful; see the notes after them.", "structure": {"cell": {"a": 6.318, "b": 10.837, "c": 7.008, "beta": 107.54}, "sites": [["Na", "4g", 0, 0.1689, 0], ["Mn", "2c", 0, 0, 0.5], ["Sc", "4h", 0, 0.333, 0.5], ["S", "4i", 0.2402, 0, 0.2941], ["S", "8j", 0.2262, 0.156, 0.7077]], "relaxed_in": "r²SCAN", "starting_structure": "a calculated one from the Alexandria database"}, "values": {"magnetic_order": "ferromagnetic", "kind_of_order_is_decided_in_this_method": false, "net_moment_μB_per_formula_unit": 3.0, "magnetisation_T": 0.15, "site_moments_μB": {"Mn": 3.1, "S1": -0.04, "S2": -0.04}, "list_of_orders": [{"order": "spins opposed in none of the Mn–Mn pairs at 6.27 Å and all at 7.01 Å", "energy_meV_per_magnetic_atom": -0.2}, {"order": "parallel spins", "energy_meV_per_magnetic_atom": 0}, {"order": "spins opposed in 1/4 of the Mn–Mn pairs at 6.27 Å and half at 7.01 Å", "energy_meV_per_magnetic_atom": 2.9}, {"order": "spins opposed in half of the Mn–Mn pairs at 6.27 Å and none at 7.01 Å", "energy_meV_per_magnetic_atom": 6.0}, {"order": "spins opposed in all of the Mn–Mn pairs at 6.27 Å and all at 7.01 Å", "energy_meV_per_magnetic_atom": 6.7}]}, "ground_state": {"method": "r²SCAN", "program": "dft", "energy_above_hull_meV_per_atom": 56}, "notes_on_the_results": {"notes": ["By their coarse meshes of k-points, the list's energies can be several meV off.", "The magnetic order is undecided, since the lowest states are too close to rank with confidence. One of them has opposed spins and no net moment, and the values are for another.", "No state is clearly lower than this one, of those found from seven collinear starts. The list's distances and energies, per Mn, are from rougher runs with fewer k-points, on the structure relaxed from parallel spins. With the full k-points, and relaxed only where that promised a gain, the best other state lies 0.3 meV per Mn lower. That is so slight that parallel spins are shown by convention. The gap depends on the order: in r²SCAN and on the same k-points, another state, with opposed spins and no net moment, has a gap that is 0.10 eV wider. The list leaves out further states, from +6.1 up.", "Without a U, the gap in r²SCAN of a compound with moments on an open d shell can be several times too narrow."]}}